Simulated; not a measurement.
{"material": "amorphous SiO₂/largely crystalline HfO₂ with an oxide layer of 50% Po and 50% Zr", "family": "dipole layers between amorphous silica and largely crystalline hafnia", "design": {"dopant": "Zr", "codopant": "Po", "share": 50}, "added_cations_1e14_per_cm2": {"Po": 3.63, "Zr": 3.63}, "method": "Learned potentials made this structure. NEP89 quenched the two films, and PET-MAD relaxed them, and then, with every mass set to 25 u, melted the middle of the stack at 5000 K, held it at 3200 K for 4.5 ps, cooled it to 1400 K in 9 ps and then to 100 K, and relaxed it. r²SCAN at 500 eV (PAW, Γ point, dipole correction) then relaxed it for up to 12 steps, towards 0.12 eV/Å. Atoms tagged 0 stayed where the potentials put them, and those tagged 2 moved as one body. The undoped stacks' and crystalline oxides' values were calculated beforehand in the DFT code, with the same PAW files. A threshold shift is the vacuum step of a blank, which is the same stack with a layer of HfO₂, less this stack's.", "check_against_measurements": "This method missed its check: for six elements, differences between mean shifts were 0.32 V off, where 0.25 was allowed and predicting no change gives 0.44. That supports a large change's direction, and not its size. The other quantities are unchecked. No measured shift was compared for Po. No measured shift was compared for Zr.", "limits": "There is no silicon channel, gate metal or fixed charge, and the layer was put at the interface by hand. The potentials have no explicit long-range electrostatics. PET-MAD's energies favour large dipoles more than r²SCAN's do, so it probably exaggerates differences between layers. The slab's free faces can set its gap. The melt's height is fixed by an assumed volume for each oxide, which the added thickness mostly repeats.", "note": "This is one small glass. Its step scatters from glass to glass by 0.6 to 1.2 V, depending on the layer, so only the mean of many is a prediction. A state's shares are as the DFT code divides it among the atoms, and another division would give other shares.", "zero_of_the_shifts": "The blank only adds HfO₂ to HfO₂, which should shift nothing, yet its vacuum step lies 0.26 ± 0.05 V from that of the stack with no layer, for an unknown cause. So the zero of these shifts is unsure by about that much, and those from the blank were mostly more negative than the measured ones.", "threshold_shift_of_all_cells_V": {"mean": -0.656, "standard_error": 0.065, "cells": 125, "mean_from_the_stack_with_no_layer": -0.385}, "r2SCAN": {"vacuum_step_hafnia_less_silica_eV": -1.512, "slab_gap_eV": 3.183, "highest_filled_state_shares": {"Si": 0.03, "O": 0.95, "Hf": 0.01, "Po": 0.0, "Zr": 0.02}, "lowest_empty_state_shares": {"Si": 0.01, "O": 0.47, "Hf": 0.04, "Po": 0.47, "Zr": 0.01}, "threshold_shift_V": -0.405, "largest_force_left_eV_per_angstrom": 0.088, "dopants": {"Po": {"effective_coordination_number": 3.73, "oxygen_bond_angstrom": 2.083, "share_of_its_oxygens_on_Si": 0.6, "share_of_its_oxygens_on_Hf": 0.27}, "Zr": {"effective_coordination_number": 4.66, "oxygen_bond_angstrom": 2.048, "share_of_its_oxygens_on_Si": 0.29, "share_of_its_oxygens_on_Hf": 0.53}}, "Si_O_Si_bridges": 40, "oxygens_on_one_Si": 16, "O_O_bonds": 0}, "structure_from_the_learned_potentials": {"cell_angstrom": [10.5, 10.5, 29.0], "elements": "Si Si O O Si O Si O O O O O Si O O O Si O O O O Si O O Si O O O O O Si O O O O O O Si O O Si O O O Si O O O O O O Si O Si O O O Si O Si Si O Si Si Si Si Si O Si O Si O O O O Hf O Hf O O Hf O O Hf Hf Hf O Hf Hf O Hf O O O O O O O O Hf Hf O O O Hf Hf O Hf O O O O O Hf O O Hf Hf O O O Hf O O O O O Hf O O O Hf Hf O O O O Hf Hf Hf O O O O O O O Po O O O O Po O Po O O Zr Po O Zr O O Zr Zr O O O", "tags": "111011001010100101001111001110011000111011100111001000000111101000000110222122221111121121111222212122212212221121122211112111211122212211212121111111111111111111111111", "positions_angstrom": [[9.812, 8.882, 10.822], [10.38, 5.11, 12.012], [9.693, 7.665, 9.742], [8.092, 8.083, 7.553], [0.29, 3.088, 8.757], [5.91, 2.88, 16.862], [3.524, 4.917, 7.578], [3.116, 3.634, 6.634], [9.405, 10.232, 9.999], [4.098, 6.416, 5.086], [4.472, 5.455, 12.892], [0.769, 2.7, 5.657], [5.681, 3.433, 15.388], [2.774, 8.664, 6.056], [2.64, 6.227, 7.219], [6.419, 5.139, 10.974], [5.498, 5.743, 5.719], [0.655, 4.656, 8.933], [1.29, 6.825, 5.131], [4.812, 10.078, 5.65], [0.921, 9.144, 11.221], [1.849, 5.189, 9.906], [10.053, 4.164, 13.301], [4.253, 4.166, 15.184], [6.309, 0.128, 5.845], [5.06, 5.32, 7.225], [3.362, 0.546, 10.616], [5.354, 9.448, 9.639], [3.223, 4.661, 9.179], [6.863, 2.955, 7.288], [2.055, 2.389, 6.613], [5.153, 1.632, 9.076], [6.959, 4.375, 15.026], [10.346, 6.828, 7.472], [1.585, 2.335, 8.172], [8.13, 5.674, 8.566], [7.474, 0.45, 14.013], [5.683, 6.144, 12.106], [3.466, 3.171, 12.777], [6.619, 6.899, 5.662], [9.018, 1.26, 10.318], [10.26, 2.288, 10.044], [9.034, 5.307, 11.096], [3.594, 10.123, 8.086], [2.75, 7.057, 5.825], [6.641, 9.455, 11.836], [7.198, 7.424, 10.18], [7.736, 1.731, 9.462], [6.418, 1.572, 5.085], [9.166, 7.465, 5.231], [8.828, 1.377, 11.91], [3.431, 10.082, 6.479], [10.021, 4.987, 5.72], [7.791, 7.989, 5.945], [2.642, 0.963, 6.115], [6.151, 4.342, 5.111], [6.517, 0.387, 7.43], [6.046, 8.498, 10.72], [9.088, 8.618, 12.203], [4.344, 0.22, 9.398], [3.501, 4.476, 13.763], [9.66, 3.036, 7.64], [7.7, 5.838, 10.218], [9.029, 7.041, 8.392], [10.364, 6.546, 5.861], [6.956, 3.012, 5.655], [6.589, 1.735, 8.315], [8.534, 3.008, 5.258], [9.867, 3.431, 6.066], [1.846, 9.573, 18.046], [0.06, 3.169, 14.57], [7.341, 9.453, 5.392], [5.908, 7.348, 23.908], [8.3, 9.097, 21.901], [3.1, 0.347, 23.856], [7.491, 8.568, 13.441], [5.579, 2.098, 22.098], [9.717, 0.344, 22.387], [5.907, 0.348, 23.909], [3.051, 9.099, 21.899], [0.314, 0.415, 18.536], [4.133, 1.97, 18.295], [1.706, 7.504, 19.695], [5.256, 3.854, 18.482], [0.054, 7.126, 18.535], [7.052, 9.097, 23.486], [4.076, 5.639, 18.241], [8.2, 2.103, 19.796], [4.466, 7.348, 22.382], [6.583, 5.301, 17.974], [2.979, 9.111, 19.738], [1.301, 2.336, 18.575], [6.562, 7.376, 16.498], [5.579, 5.597, 22.096], [3.05, 2.099, 21.9], [0.658, 0.344, 23.912], [3.05, 5.601, 21.9], [9.125, 2.298, 14.748], [8.348, 3.848, 23.861], [10.368, 3.808, 18.154], [1.803, 5.595, 23.487], [5.907, 3.849, 23.91], [0.328, 9.096, 22.099], [4.501, 9.0, 18.275], [7.053, 5.597, 23.487], [1.803, 2.095, 23.487], [9.61, 9.087, 18.254], [7.052, 2.096, 23.487], [0.658, 3.846, 23.915], [3.098, 3.847, 23.855], [1.479, 8.224, 14.272], [4.185, 7.341, 20.251], [8.3, 2.099, 21.902], [5.57, 7.141, 18.202], [5.605, 8.901, 14.205], [3.1, 7.348, 23.858], [9.716, 7.345, 22.387], [4.467, 3.848, 22.383], [4.251, 0.317, 20.21], [9.551, 3.62, 20.064], [3.776, 3.854, 20.155], [2.854, 5.779, 19.814], [0.328, 5.595, 22.1], [6.236, 0.099, 16.436], [1.154, 5.214, 18.847], [9.544, 7.474, 20.257], [0.327, 2.096, 22.102], [5.329, 0.324, 18.202], [9.27, 1.986, 18.037], [1.018, 7.427, 16.674], [0.66, 7.345, 23.912], [1.804, 9.094, 23.486], [9.716, 3.845, 22.388], [8.632, 8.974, 15.16], [8.349, 7.348, 23.861], [8.349, 0.346, 23.859], [7.069, 0.288, 19.19], [8.293, 9.069, 19.813], [4.467, 0.349, 22.384], [2.859, 1.924, 19.83], [5.578, 9.098, 22.096], [9.477, 0.395, 20.233], [8.3, 5.6, 21.902], [4.95, 7.404, 11.324], [9.347, 5.656, 17.699], [0.281, 0.248, 16.378], [6.867, 7.853, 19.418], [8.407, 0.244, 15.964], [1.239, 4.497, 11.299], [1.676, 0.28, 20.118], [6.872, 6.7, 13.035], [3.334, 0.305, 13.348], [2.307, 1.58, 12.254], [5.679, 2.169, 14.341], [2.073, 7.761, 12.115], [2.152, 5.244, 14.154], [0.234, 4.006, 15.956], [4.941, 0.079, 14.672], [7.666, 2.377, 13.268], [1.206, 2.178, 14.09], [7.761, 5.857, 16.267], [0.39, 6.559, 12.626], [1.993, 6.741, 10.265], [1.717, 9.416, 16.017], [0.638, 6.41, 14.953], [3.498, 10.254, 16.003], [9.199, 6.385, 14.972], [6.524, 3.08, 19.707]]}, "structure_after_r2SCAN": {"cell_angstrom": [10.5, 10.5, 29.0], "elements": "Si Si O O Si O Si O O O O O Si O O O Si O O O O Si O O Si O O O O O Si O O O O O O Si O O Si O O O Si O O O O O O Si O Si O O O Si O Si Si O Si Si Si Si Si O Si O Si O O O O Hf O Hf O O Hf O O Hf Hf Hf O Hf Hf O Hf O O O O O O O O Hf Hf O O O Hf Hf O Hf O O O O O Hf O O Hf Hf O O O Hf O O O O O Hf O O O Hf Hf O O O O Hf Hf Hf O O O O O O O Po O O O O Po O Po O O Zr Po O Zr O O Zr Zr O O O", "tags": "111011001010100101001111001110011000111011100111001000000111101000000110222122221111121121111222212122212212221121122211112111211122212211212121111111111111111111111111", "positions_angstrom": [[9.761, 8.795, 10.888], [10.276, 4.917, 11.964], [9.674, 7.607, 9.774], [8.092, 8.083, 7.553], [0.28, 3.063, 8.756], [5.414, 2.555, 16.7], [3.524, 4.917, 7.578], [3.116, 3.634, 6.634], [9.423, 10.157, 10.048], [4.098, 6.416, 5.086], [4.252, 5.24, 12.561], [0.769, 2.7, 5.657], [5.424, 3.095, 15.215], [2.774, 8.664, 6.056], [2.64, 6.227, 7.219], [6.316, 5.037, 10.785], [5.498, 5.743, 5.719], [0.625, 4.637, 8.916], [1.29, 6.825, 5.131], [4.812, 10.078, 5.65], [0.843, 9.005, 11.406], [1.815, 5.125, 9.912], [9.964, 3.926, 13.234], [4.121, 3.972, 14.884], [6.309, 0.128, 5.845], [5.06, 5.32, 7.225], [3.38, 0.497, 10.611], [5.394, 9.445, 9.622], [3.201, 4.646, 9.173], [6.863, 2.955, 7.288], [2.055, 2.389, 6.613], [5.162, 1.628, 9.091], [6.805, 3.94, 14.989], [10.346, 6.828, 7.472], [1.585, 2.335, 8.172], [8.13, 5.674, 8.566], [7.472, 0.162, 14.048], [5.52, 5.981, 11.912], [3.305, 2.896, 12.582], [6.619, 6.899, 5.662], [9.02, 1.193, 10.312], [10.263, 2.216, 10.027], [8.928, 5.144, 11.064], [3.594, 10.123, 8.086], [2.75, 7.057, 5.825], [6.483, 9.307, 11.913], [7.164, 7.363, 10.208], [7.748, 1.672, 9.452], [6.418, 1.572, 5.085], [9.166, 7.465, 5.231], [8.831, 1.319, 11.906], [3.431, 10.082, 6.479], [10.021, 4.987, 5.72], [7.791, 7.989, 5.945], [2.642, 0.963, 6.115], [6.151, 4.342, 5.111], [6.517, 0.387, 7.43], [5.97, 8.415, 10.698], [8.945, 8.491, 12.216], [4.366, 0.201, 9.388], [3.338, 4.256, 13.489], [9.66, 3.036, 7.64], [7.648, 5.769, 10.174], [9.029, 7.041, 8.392], [10.364, 6.546, 5.861], [6.956, 3.012, 5.655], [6.589, 1.735, 8.315], [8.534, 3.008, 5.258], [9.867, 3.431, 6.066], [1.606, 9.11, 18.072], [-0.032, 2.911, 14.499], [7.341, 9.453, 5.392], [5.644, 6.861, 23.914], [8.036, 8.61, 21.906], [2.837, -0.14, 23.861], [7.34, 8.289, 13.435], [5.315, 1.611, 22.103], [9.453, -0.143, 22.392], [5.644, -0.139, 23.914], [2.787, 8.612, 21.904], [0.085, -0.043, 18.578], [3.907, 1.463, 18.299], [1.467, 7.03, 19.686], [4.976, 3.4, 18.425], [-0.178, 6.661, 18.532], [6.788, 8.61, 23.491], [3.801, 5.178, 18.222], [7.942, 1.595, 19.809], [4.202, 6.861, 22.387], [6.33, 4.836, 17.948], [2.743, 8.629, 19.748], [1.058, 1.882, 18.605], [6.31, 6.921, 16.479], [5.315, 5.11, 22.102], [2.786, 1.612, 21.905], [0.395, -0.143, 23.917], [2.786, 5.114, 21.905], [9.046, 2.069, 14.77], [8.085, 3.362, 23.866], [10.114, 3.364, 18.223], [1.54, 5.108, 23.492], [5.644, 3.362, 23.916], [0.065, 8.609, 22.104], [4.251, 8.523, 18.256], [6.789, 5.11, 23.492], [1.54, 1.608, 23.492], [9.358, 8.639, 18.244], [6.789, 1.61, 23.492], [0.394, 3.359, 23.92], [2.835, 3.36, 23.86], [1.28, 7.87, 14.333], [3.94, 6.86, 20.247], [8.036, 1.612, 21.908], [5.313, 6.668, 18.177], [5.47, 8.631, 14.23], [2.836, 6.861, 23.863], [9.452, 6.858, 22.392], [4.203, 3.362, 22.388], [4.015, -0.175, 20.213], [9.293, 3.147, 20.061], [3.545, 3.375, 20.139], [2.614, 5.308, 19.828], [0.064, 5.108, 22.105], [6.058, -0.199, 16.465], [0.899, 4.748, 18.885], [9.3, 6.995, 20.239], [0.064, 1.609, 22.107], [5.103, -0.17, 18.234], [9.021, 1.528, 18.041], [0.77, 6.979, 16.672], [0.396, 6.858, 23.917], [1.541, 8.607, 23.491], [9.452, 3.358, 22.393], [8.386, 8.572, 15.226], [8.085, 6.861, 23.866], [8.085, -0.141, 23.864], [6.849, -0.209, 19.21], [8.052, 8.58, 19.818], [4.204, -0.138, 22.389], [2.636, 1.451, 19.832], [5.314, 8.611, 22.101], [9.246, -0.09, 20.238], [8.036, 5.112, 21.907], [4.842, 7.303, 11.191], [9.104, 5.173, 17.705], [0.037, -0.176, 16.4], [6.613, 7.398, 19.381], [8.234, -0.154, 16.016], [1.165, 4.367, 11.261], [1.442, -0.187, 20.135], [6.66, 6.458, 12.952], [3.154, -0.048, 13.306], [2.182, 1.257, 12.202], [5.483, 1.798, 14.217], [1.925, 7.535, 12.25], [2.023, 5.056, 13.927], [0.187, 3.816, 15.841], [4.718, -0.231, 14.698], [7.594, 2.063, 13.322], [1.112, 1.921, 14.03], [7.54, 5.432, 16.259], [0.195, 6.368, 12.625], [1.93, 6.654, 10.354], [1.496, 8.998, 16.048], [0.409, 5.969, 14.943], [3.282, 9.84, 15.998], [8.968, 6.001, 14.962], [6.272, 2.535, 19.575]]}, "run_times": ["melt and quench of 2 cells with the learned potential PET-MAD, 64 runs (168 atoms): 2,238 to 5,325 s each on 4 vCPUs (AMD EPYC, Intel Xeon).", "r²SCAN relaxation, 127 runs (168 atoms): 553 to 5,381 s each on 16 vCPUs (AMD EPYC, Intel Xeon).", "HSE06 single point, 4 runs (168 atoms): 785 to 1,457 s each on 16 vCPUs (AMD EPYC, Intel Xeon)."]}